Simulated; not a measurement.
{"formula": "PdSeS", "space_group": "P3m1", "property": "band gap", "method": {"name": "HSE06, without phonons or spin–orbit coupling", "program": "dft", "known_error": "In our tests HSE06 closed several narrow gaps, of up to 0.3 eV, and an optical one of 0.75 eV. A zero can also be false where the real crystal has a lower symmetry."}, "notes": ["The calculation keeps the crystal's symmetry, so it could miss a gap that needs orbitals or charges to order, or atoms to pair."], "caution": "The crystal's structure or ground state is in some doubt; see the notes after the results.", "values": {"band_gap_eV": 0.0}, "measured": ["Measured on PdSeS (alloy, Pbca): band gap 0.65 eV.", "Measured on PdSSe (PdS2 type): band gap 0.65 eV."], "structure": {"cell": {"a": 3.657, "c": 4.802}, "sites": [["Pd", "1a", 0, 0, 0], ["Se", "1b", "1/3", "2/3", 0.2763], ["S", "1c", "2/3", "1/3", 0.7498]], "relaxed_in": "r²SCAN+rVV10", "starting_structure": "a calculated one from the Alexandria database"}, "ground_state": {"method": "r²SCAN+rVV10", "program": "dft", "energy_above_hull_meV_per_atom": 51, "band_gap_eV": 0.0, "magnetic_order": "none"}, "notes_on_the_results": {"notes": ["The remaining notes are on the crystal's structure and ground state.", "Another structure of this formula, one from the Materials Project in space group P2_12_12_1, lies 37 meV per atom below the crystal."]}, "run_times": {"this_property": ["HSE06 single point with band energies (3 atoms, 288 k-points, bands at 5 k-points): 29 s on 16 vCPUs (Intel Xeon).", "HSE06 single point (3 atoms, 288 k-points): 8 s on 16 vCPUs (Intel Xeon).", "Together these used 9.9 vCPU-minutes."]}}